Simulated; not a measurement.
{"formula": "NbPS", "space_group": "Immm", "property": "optical response and colour of a metal", "method": {"name": "r²SCAN", "program": "dft", "known_error": "In our tests on 21 metals, its reflectance near 633 nm missed the measured one by 4 percentage points in the median, but by 19 to 28 in copper, TiN and AuAl₂, and in an earlier test by 38 in VN."}, "notes": ["The spectrum is that of independent particles, without local fields or spin–orbit coupling. The free electrons' damping isn't calculated, but taken as 0.1 eV. The transitions between bands are smeared by 0.1 eV, and their lifetimes, which would smooth peaks and dips, are left out.", "A reflectance is a flat surface's at normal incidence, and the colour is that of its mirror reflection in daylight. They and ε are means over polarisations. The film is free-standing and has that mean ε, and the sunlight is AM1.5G. The sphere is far smaller than the wavelength, and a value for a range is a mean over photon energy. The dip is the lowest clear local minimum from 390 to 750 nm, and its place is only rough.", "The lowest plasmon is taken as the first energy at which ε₁ rises through zero with an ε₂ under 2, or under 5 if that zero is sharp. The strongest peak of energy loss can lie far higher. Over 8 eV ε₁ often grazes zero, so the plasmon can be many eV wide, and another zero could have counted. Its energy hasn't been tested against measurement."], "structure": {"cell": {"a": 3.494, "b": 4.716, "c": 11.91}, "sites": [["Nb", "4i", 0, 0, 0.3774], ["P", "4g", 0, 0.2377, 0], ["S", "4j", 0.5, 0, 0.2136]], "relaxed_in": "r²SCAN", "starting_structure": "a measured one from the Crystallography Open Database"}, "values": {"unscreened_plasma_energy_of_free_electrons_eV": 2.75, "least_unscreened_plasma_energy_over_polarisations_eV": 1.74, "polarisation_of_plasmon_and_onset": "along b", "lowest_plasmon_eV": 21.23, "interband_onset_eV": null, "reflectance_percent": {"450 nm": 45, "550 nm": 44, "633 nm": 42, "650 nm": 41}, "permittivity_at_633_nm": {"ε1": 13, "ε2": 12}, "dip_in_reflectance": {"wavelength_nm": 690, "reflectance_percent": 40}, "interband_ε2": {"0.5 eV": 19, "0.75 eV": 8.8, "1 eV": 8.3, "1.25 eV": 15, "1.5 eV": 19, "2 eV": 12, "3 eV": 18, "5 eV": 16}, "colour_CIELAB": {"L*": 72, "a*": -1, "b*": -2, "C*": 2}, "sunlight_absorbed_by_an_opaque_piece_percent": 55, "daylight_through_a_10_nm_film_percent": 29, "width_of_hyperbolic_range_eV": 0.16, "absorption_of_a_small_sphere_in_water_um2_per_um3": {"400 to 700 nm": 8.7, "700 to 1350 nm": 4.3}, "mean_interband_ε2_from_800_to_2500_nm": 13}, "ground_state": {"method": "r²SCAN", "program": "dft", "energy_above_hull_meV_per_atom": 42, "magnetic_order": "none"}, "notes_on_the_results": {"notes": ["The free electrons' plasma energy is 2.75 eV (3.1 along a, 3.2 along b and 1.7 along c). The plasmon is given for light polarised along b, where the crystal conducts best. That polarisation's ε₁ first rises through zero at 0.79 eV, but with an ε₂ of 4.8 that is too damped to count as a plasmon. With such a loss a zero counts only if its width is under a fifth of its energy, and this one's is 0.17 eV, which depends on the assumed damping. The lowest zero that is sharp, or has little loss, is the plasmon at 21.23 eV.", "Up to 8 eV, the mean ε₂ of the transitions between bands has local peaks of 19 at 1.4 eV, 18 at 3.0 eV and 16 at 4.5 eV. For light polarised along b, the ε₂ of the transitions between bands is already over 1 at 0.3 eV, the lowest energy that is looked at, so no onset is given. A clear window, in which it stays under 1 just above the plasmon, is looked for only where the plasmon lies under 5 eV.", "At 633 nm, depending on the polarisation, it reflects 39% along a, 42% along b and 45% along c, a contrast of 6 points.", "Between 0.5 and 5 eV, a small sphere of it in water absorbs with its most prominent peak at 0.75 eV, where its cross-section for each volume is 6.5 μm² per μm³ and ε is −2.3 + 5.3i for the polarisation that absorbs most. By 5 eV that cross-section has risen further, to 31. The sphere's plasmon needs ε₁ near −3.5 and a small ε₂.", "From 0.53 eV to 0.69 eV the crystal is hyperbolic: ε₁ is negative for one polarisation and positive for another, and in both larger in size than ε₂. The loss matters least at 0.61 eV, where ε is −24 + 25i along a, −14 + 9.0i along b and 18 + 12i along c. Its lower end is set by the positive ε₁, where ε is 15 + 15i along c. Its upper end is set by the negative ε₁, where ε is −5.8 + 6.2i along b."]}, "run_times": {"this_property": ["r²SCAN single point with independent-particle optics (6 atoms, 648 k-points, 40 empty bands): 10 min on 4 vCPUs (AMD EPYC)."]}}